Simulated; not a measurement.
{"material": "PdSn₃ on 6H-SiC(000-1)", "family": "contacts to silicon carbide", "design": {"semiconductor": "6H-SiC", "face": "(000-1)", "contact": "PdSn3"}, "name": "PdSn₃ on 6H-SiC(000-1)", "semiconductor": "6H-SiC", "semiconductor_face": "(000-1)", "contact": "PdSn3", "contact_structure": "relaxed from COD 1536193", "contact_space_group": "Cmce", "spin": "none, so any magnetic order is left out", "terminating_element": null, "segregated_element": null, "method": "Periodic cells of alternating semiconductor and contact, each with two interfaces and its own orientation of the contact, which takes the strain. The learned potential PET-MAD chose each cell's endings and arrangement. Our DFT code then relaxed all but the semiconductor's middle in r²SCAN (PAW, 480 eV). A barrier joins r²SCAN's Fermi level to the bulk's HSE06 band edges through the electrostatic potential in that middle, with spin–orbit coupling in the valence edge. It is the named face's, and the interface energy is the mean of that face's and the opposite one's. The interface energy is against the bulk semiconductor and the strained contact, whose strain energy is the learned potential's, at the chemical potentials given, which are in the middle of any range that is left free, and against the pure element for any added atoms. That with no reservoir has each cell at the potentials that favour it least, of those that the two crystals allow. A relaxation has settled once its forces are under 0.12 eV/Å and the next step promises under 0.03 eV, or once they are under 0.35 eV/Å and two steps have gained under 0.03 eV.", "check_against_measurements": {"summary": "This method failed its comparison with measurements on such contacts. Against 8 published barriers of cleanly laid or reacted contacts on bare 6H-SiC, it was 0.39 eV off (root mean square), and 0.18 eV too high on average. Seven more, on oxygen-covered 3C-SiC, were 0.71 eV too low. Over all 15, the difference between two contacts was 0.51 eV off, which is worse than the 0.41 eV of predicting none, and had the right sign in only 12 of 23 pairs that differ by 0.2 eV or more. Most compounds, and interface energies, are unchecked. The calculated gaps are 0.11 to 0.14 eV under the measured ones in Hara's thesis (Kyoto University). So these values are this method's, and aren't known to be a real contact's.", "properties": {}}, "notes": ["with one cell, the barrier is that of the arrangement found, and another search could give a different one", "on this polar face the barrier is rough, as the potential's slope in the semiconductor's middle is followed in a straight line to the face", "every interface is clean and at 0 K; the search lets the outer 3 to 4 Å of each crystal mix, which for a reactive metal can take up most or all of the contact, as that may be only 11 Å thick", "the search is short and can miss the lowest arrangement, and the barriers have no image lowering or band bending", "the k-mesh is shifted to leave out the zone's centre, so states at a band's very edge aren't sampled; a negative barrier means that the Fermi level lies in the band, and its size is rough", "VASP supplied the band edges' small steps from the k-mesh to the true extrema, and the spin–orbit shift", "the search could add or remove outer atoms, so the element that meets the contact needn't be the one that usually ends this face"], "electron_barrier_eV": 2.36, "hole_barrier_eV": 0.55, "hse06_band_gap_eV": 2.91, "interface_energy_J_per_m2": 1.65, "interface_energy_with_no_reservoir_J_per_m2": 1.8, "values_are": "means over the cells", "cells_without_a_result": 0, "barrier_standard_error_eV": 0.27, "barrier_standard_error_is": "from the 0.27 eV by which such a contact's cells usually scatter", "chemical_potentials_against_the_elements_eV": {"Si": -0.36, "C": -0.36, "Pd": -0.6, "Sn": -0.2}, "cells": [{"contact_face": "(201)", "contact_strains_percent": [-1.8, -5.1], "area_angstrom2": 65.6, "formula": "C72Pd12Si72Sn30", "electron_barrier_eV": 2.36, "hole_barrier_eV": 0.55, "interface_energy_J_per_m2": 1.65, "rough_electron_barrier_at_the_opposite_face_eV": 0.97, "k_mesh": [4, 4, 1], "largest_force_eV_per_angstrom": 0.073, "relaxation_settled": true, "thickest_mixed_layer_angstrom": 0.0, "contact_atoms": 42, "contact_atoms_over_3.6_angstrom_from_the_semiconductors": 27, "structure_from_the_learned_potential": {"lattice_angstrom": [[-3.077, 5.329, 0.0], [-7.692, -7.993, 0.0], [1.918, 5.857, 37.68]], "species": ["Sn", "Sn", "Pd", "Pd", "Pd", "Sn", "Sn", "Sn", "Pd", "Sn", "Sn", "Sn", "Si", "Si", "Si", "Si", "Si", "Si", "Si", "Si", "C", "C", "C", "C", "C", "C", "C", "C", "Si", "Si", "Si", "Si", "Si", "Si", "Si", "Si", "C", "C", "C", "C", "C", "C", "C", "C", "Si", "Si", "Si", "Si", "Si", "Si", "Si", "Si", "C", "C", "C", "C", "C", "C", "C", "C", "Si", "Si", "Si", "Si", "Si", "Si", "Si", "Si", "C", "C", "C", "C", "C", "C", "C", "C", "Si", "Si", "Si", "Si", "Si", "Si", "Si", "Si", "C", "C", "C", "C", "C", "C", "C", "C", "Si", "Si", "Si", "Si", "Si", "Si", "Si", "Si", "C", "C", "C", "C", "C", "C", "C", "C", "Si", "Si", "Si", "Si", "Si", "Si", "Si", "Si", "C", "C", "C", "C", "C", "C", "C", "C", "Si", "Si", "Si", "Si", "Si", "Si", "Si", "Si", "C", "C", "C", "C", "C", "C", "C", "C", "Si", "Si", "Si", "Si", "Si", "Si", "Si", "Si", "C", "C", "C", "C", "C", "C", "C", "C", "Sn", "Pd", "Sn", "Pd", "Sn", "Sn", "Sn", "Sn", "Pd", "Pd", "Sn", "Sn", "Sn", "Sn", "Sn", "Sn", "Pd", "Pd", "Sn", "Sn", "Sn", "Sn", "Sn", "Sn", "Pd", "Pd", "Sn", "Sn", "Sn", "Sn"], "cartesian_positions_angstrom": [[-10.407, -2.592, -15.604], [-6.61, -0.799, -15.135], [-6.17, -5.495, -15.299], [-2.325, 0.51, -14.846], [-4.796, -2.791, -14.829], [-4.304, -0.661, -13.147], [-5.994, 1.793, -13.065], [-6.408, -3.978, -13.015], [-7.756, -6.326, -12.962], [-2.666, 2.218, -12.857], [-1.189, -0.851, -12.89], [-8.375, -1.876, -12.791], [-7.708, -6.216, -10.488], [-6.16, 1.772, -10.402], [-4.593, -0.883, -10.407], [-6.145, -3.581, -10.402], [-9.221, -3.518, -10.403], [-7.708, -0.91, -10.394], [-3.07, 1.788, -10.326], [-1.531, -0.874, -10.316], [-6.139, -1.786, -9.813], [-7.7, -4.443, -9.789], [-4.616, 0.888, -9.774], [-4.61, -4.456, -9.778], [-3.075, -1.78, -9.768], [-3.065, 3.571, -9.736], [-1.533, 0.901, -9.74], [-9.26, -1.756, -9.738], [-7.695, -4.44, -7.885], [-6.151, -1.78, -7.89], [-4.616, -4.447, -7.876], [-4.616, 0.886, -7.868], [-3.078, -1.777, -7.865], [-9.242, -1.77, -7.864], [-1.532, 0.897, -7.853], [-3.068, 3.563, -7.844], [-7.692, -2.661, -7.268], [-6.153, -0.006, -7.264], [-4.616, -2.668, -7.264], [-4.614, 2.664, -7.255], [-3.076, 0.001, -7.253], [-6.156, -5.322, -7.254], [-9.225, -5.323, -7.242], [-7.693, -7.988, -7.232], [-7.689, -2.663, -5.358], [-6.153, -0.003, -5.355], [-4.614, 2.664, -5.349], [-6.154, -5.326, -5.352], [-4.616, -2.666, -5.355], [-3.076, 0.0, -5.349], [-9.226, -5.326, -5.344], [0.001, 0.003, -5.339], [-9.227, -1.775, -4.723], [-4.613, -4.442, -4.726], [-3.078, -1.778, -4.725], [-7.69, -4.437, -4.722], [-6.152, -1.777, -4.726], [-4.616, 0.887, -4.725], [-3.077, 3.553, -4.72], [-1.54, 0.89, -4.72], [-9.23, -1.776, -2.831], [-4.615, -4.441, -2.831], [-3.077, -1.776, -2.831], [-7.692, -4.441, -2.831], [-6.153, -1.776, -2.831], [-4.615, 0.888, -2.831], [-3.077, 3.553, -2.831], [-1.538, 0.888, -2.831], [-7.692, -6.217, -2.204], [-6.153, -3.553, -2.204], [-4.615, -0.888, -2.204], [-9.23, -3.553, -2.204], [-7.692, -0.888, -2.204], [-6.153, 1.776, -2.204], [-1.538, -0.888, -2.204], [-3.077, 1.776, -2.204], [-7.692, -6.217, -0.317], [-6.153, -3.553, -0.317], [-4.615, -0.888, -0.317], [-9.23, -3.553, -0.317], [-7.692, -0.888, -0.317], [-6.153, 1.776, -0.317], [-1.538, -0.888, -0.317], [-3.077, 1.776, -0.317], [-7.692, -2.664, 0.307], [-6.153, 0.0, 0.307], [-4.615, 2.664, 0.307], [-6.153, -5.329, 0.307], [-4.615, -2.664, 0.307], [-3.077, 0.0, 0.307], [-9.23, -5.329, 0.307], [0.0, 0.0, 0.307], [-7.692, -2.664, 2.2], [-6.153, 0.0, 2.2], [-4.615, 2.664, 2.2], [-6.153, -5.329, 2.2], [-4.615, -2.664, 2.2], [-3.077, 0.0, 2.2], [-9.23, -5.329, 2.2], [0.0, 0.0, 2.2], [-7.692, -6.217, 2.831], [-6.153, -3.553, 2.831], [-4.615, -0.888, 2.831], [-9.23, -3.553, 2.831], [-7.692, -0.888, 2.831], [-6.153, 1.776, 2.831], [-1.538, -0.888, 2.831], [-3.077, 1.776, 2.831], [-7.691, -6.221, 4.726], [-6.154, -3.554, 4.727], [-4.615, -0.888, 4.727], [-9.231, -3.556, 4.725], [-7.692, -0.89, 4.726], [-6.154, 1.776, 4.727], [-1.538, -0.889, 4.728], [-3.078, 1.774, 4.727], [-9.229, -1.78, 5.344], [-4.615, -4.442, 5.346], [-3.077, -1.777, 5.349], [-7.694, -4.445, 5.345], [-6.153, -1.777, 5.346], [-4.616, 0.888, 5.35], [-3.078, 3.549, 5.348], [-1.54, 0.888, 5.349], [-7.693, -4.452, 7.246], [-9.229, -1.784, 7.243], [-1.539, 0.889, 7.252], [-3.078, 3.546, 7.25], [-6.148, -1.777, 7.247], [-3.079, -1.778, 7.25], [-4.619, 0.889, 7.253], [-4.613, -4.444, 7.249], [-3.078, 5.322, 7.847], [-6.153, -5.337, 7.846], [-7.685, -2.674, 7.85], [-9.232, -5.33, 7.874], [-3.08, -0.001, 7.862], [-4.615, -2.666, 7.859], [-4.62, 2.665, 7.867], [-6.151, -0.004, 7.864], [-7.683, -2.68, 9.754], [-3.072, 5.3, 9.758], [-6.132, -5.34, 9.759], [-3.084, -0.001, 9.771], [-4.608, 2.684, 9.79], [-4.616, -2.68, 9.781], [-1.555, 2.672, 9.809], [-6.167, 0.01, 9.789], [-9.224, -1.797, 10.31], [-1.529, 0.881, 10.335], [-7.678, -4.459, 10.356], [-6.153, -1.774, 10.35], [-4.617, 0.894, 10.361], [-3.095, -1.767, 10.374], [-4.619, -4.444, 10.357], [-3.081, 3.553, 10.405], [-9.23, -1.971, 12.518], [-4.64, -4.517, 12.5], [-1.529, 0.682, 12.535], [-3.167, 3.624, 12.625], [-4.512, 1.15, 12.57], [-6.224, -1.805, 12.578], [-7.422, -4.499, 12.575], [-3.122, -1.88, 12.64], [-4.859, -0.565, 14.576], [-8.78, -5.656, 14.566], [-7.438, 0.451, 15.022], [-3.202, 3.89, 15.255], [-2.582, 0.449, 15.952], [-9.692, -1.391, 16.103], [-7.829, -3.955, 16.513], [-4.322, -2.403, 16.522], [-6.868, -1.42, 16.816], [-1.747, -1.792, 17.447], [-5.172, 0.743, 17.46], [-2.235, 2.782, 18.188], [-0.287, 0.262, 18.688], [-5.176, -5.403, 18.745], [-6.454, -2.69, 19.207], [-3.529, -0.486, 19.705], [-3.678, -3.133, 19.173], [-1.827, 1.549, 20.58], [-4.433, 2.525, 20.623], [-8.818, -3.671, 21.017], [-6.847, -6.033, 21.108], [-6.921, 0.729, 21.69]]}, "structure_relaxed_in_r2scan": {"lattice_angstrom": [[-3.077, 5.329, 0.0], [-7.692, -7.993, 0.0], [1.877, 6.014, 37.483]], "species": ["Sn", "Sn", "Pd", "Pd", "Pd", "Sn", "Sn", "Sn", "Pd", "Sn", "Sn", "Sn", "Si", "Si", "Si", "Si", "Si", "Si", "Si", "Si", "C", "C", "C", "C", "C", "C", "C", "C", "Si", "Si", "Si", "Si", "Si", "Si", "Si", "Si", "C", "C", "C", "C", "C", "C", "C", "C", "Si", "Si", "Si", "Si", "Si", "Si", "Si", "Si", "C", "C", "C", "C", "C", "C", "C", "C", "Si", "Si", "Si", "Si", "Si", "Si", "Si", "Si", "C", "C", "C", "C", "C", "C", "C", "C", "Si", "Si", "Si", "Si", "Si", "Si", "Si", "Si", "C", "C", "C", "C", "C", "C", "C", "C", "Si", "Si", "Si", "Si", "Si", "Si", "Si", "Si", "C", "C", "C", "C", "C", "C", "C", "C", "Si", "Si", "Si", "Si", "Si", "Si", "Si", "Si", "C", "C", "C", "C", "C", "C", "C", "C", "Si", "Si", "Si", "Si", "Si", "Si", "Si", "Si", "C", "C", "C", "C", "C", "C", "C", "C", "Si", "Si", "Si", "Si", "Si", "Si", "Si", "Si", "C", "C", "C", "C", "C", "C", "C", "C", "Sn", "Pd", "Sn", "Pd", "Sn", "Sn", "Sn", "Sn", "Pd", "Pd", "Sn", "Sn", "Sn", "Sn", "Sn", "Sn", "Pd", "Pd", "Sn", "Sn", "Sn", "Sn", "Sn", "Sn", "Pd", "Pd", "Sn", "Sn", "Sn", "Sn"], "cartesian_positions_angstrom": [[-10.317, -2.646, -15.453], [-6.486, -0.822, -15.083], [-6.005, -5.553, -15.278], [-2.296, 0.532, -14.866], [-4.779, -2.86, -14.882], [-4.259, -0.718, -13.124], [-6.005, 1.785, -13.06], [-6.39, -3.966, -13.008], [-7.759, -6.282, -12.999], [-2.683, 2.216, -12.876], [-1.181, -0.811, -12.895], [-8.348, -1.824, -12.794], [-7.719, -6.211, -10.504], [-6.164, 1.768, -10.411], [-4.609, -0.89, -10.422], [-6.156, -3.583, -10.412], [-9.226, -3.504, -10.366], [-7.726, -0.903, -10.404], [-3.074, 1.778, -10.352], [-1.538, -0.865, -10.332], [-6.153, -1.785, -9.822], [-7.708, -4.44, -9.794], [-4.622, 0.882, -9.781], [-4.615, -4.452, -9.78], [-3.079, -1.778, -9.778], [-3.071, 3.57, -9.75], [-1.537, 0.904, -9.74], [-9.27, -1.743, -9.733], [-7.702, -4.438, -7.885], [-6.155, -1.778, -7.897], [-4.617, -4.444, -7.88], [-4.617, 0.885, -7.877], [-3.079, -1.774, -7.874], [-9.25, -1.762, -7.859], [-1.534, 0.9, -7.858], [-3.071, 3.565, -7.852], [-7.696, -2.657, -7.268], [-6.154, -0.003, -7.263], [-4.617, -2.664, -7.264], [-4.615, 2.665, -7.259], [-3.076, 0.004, -7.254], [-6.159, -5.314, -7.252], [-9.229, -5.32, -7.24], [-7.697, -7.987, -7.23], [-7.692, -2.661, -5.36], [-6.155, -0.001, -5.358], [-4.615, 2.665, -5.353], [-6.156, -5.323, -5.352], [-4.616, -2.663, -5.358], [-3.078, 0.002, -5.353], [-9.229, -5.325, -5.345], [-0.002, 0.004, -5.342], [-9.23, -1.772, -4.726], [-4.616, -4.44, -4.729], [-3.078, -1.775, -4.729], [-7.693, -4.436, -4.724], [-6.155, -1.776, -4.73], [-4.618, 0.888, -4.728], [-3.078, 3.554, -4.723], [-1.541, 0.891, -4.722], [-9.23, -1.776, -2.831], [-4.615, -4.441, -2.831], [-3.077, -1.776, -2.831], [-7.692, -4.441, -2.831], [-6.153, -1.776, -2.831], [-4.615, 0.888, -2.831], [-3.077, 3.553, -2.831], [-1.538, 0.888, -2.831], [-7.692, -6.217, -2.204], [-6.153, -3.553, -2.204], [-4.615, -0.888, -2.204], [-9.23, -3.553, -2.204], [-7.692, -0.888, -2.204], [-6.153, 1.776, -2.204], [-1.538, -0.888, -2.204], [-3.077, 1.776, -2.204], [-7.692, -6.217, -0.317], [-6.153, -3.553, -0.317], [-4.615, -0.888, -0.317], [-9.23, -3.553, -0.317], [-7.692, -0.888, -0.317], [-6.153, 1.776, -0.317], [-1.538, -0.888, -0.317], [-3.077, 1.776, -0.317], [-7.692, -2.664, 0.307], [-6.153, 0.0, 0.307], [-4.615, 2.664, 0.307], [-6.153, -5.329, 0.307], [-4.615, -2.664, 0.307], [-3.077, 0.0, 0.307], [-9.23, -5.329, 0.307], [0.0, 0.0, 0.307], [-7.692, -2.664, 2.2], [-6.153, 0.0, 2.2], [-4.615, 2.664, 2.2], [-6.153, -5.329, 2.2], [-4.615, -2.664, 2.2], [-3.077, 0.0, 2.2], [-9.23, -5.329, 2.2], [0.0, 0.0, 2.2], [-7.692, -6.217, 2.831], [-6.153, -3.553, 2.831], [-4.615, -0.888, 2.831], [-9.23, -3.553, 2.831], [-7.692, -0.888, 2.831], [-6.153, 1.776, 2.831], [-1.538, -0.888, 2.831], [-3.077, 1.776, 2.831], [-7.695, -6.216, 4.727], [-6.157, -3.551, 4.728], [-4.619, -0.885, 4.728], [-9.233, -3.552, 4.727], [-7.695, -0.886, 4.728], [-6.156, 1.779, 4.728], [-1.542, -0.885, 4.729], [-3.08, 1.779, 4.728], [-9.233, -1.776, 5.346], [-4.618, -4.438, 5.348], [-3.08, -1.772, 5.349], [-7.696, -4.44, 5.348], [-6.156, -1.774, 5.348], [-4.618, 0.893, 5.35], [-3.08, 3.555, 5.349], [-1.542, 0.893, 5.351], [-7.7, -4.441, 7.246], [-9.238, -1.774, 7.243], [-1.545, 0.898, 7.251], [-3.084, 3.557, 7.249], [-6.157, -1.768, 7.246], [-3.085, -1.77, 7.248], [-4.626, 0.896, 7.249], [-4.622, -4.437, 7.25], [-3.085, 5.333, 7.858], [-6.163, -5.328, 7.858], [-7.694, -2.662, 7.861], [-9.238, -5.318, 7.876], [-3.085, 0.009, 7.862], [-4.622, -2.656, 7.864], [-4.624, 2.673, 7.872], [-6.158, 0.006, 7.866], [-7.706, -2.667, 9.762], [-3.087, 5.315, 9.765], [-6.154, -5.328, 9.768], [-3.102, 0.008, 9.762], [-4.624, 2.688, 9.789], [-4.631, -2.672, 9.778], [-1.566, 2.686, 9.8], [-6.182, 0.018, 9.782], [-9.248, -1.783, 10.342], [-1.549, 0.895, 10.332], [-7.7, -4.444, 10.372], [-6.168, -1.766, 10.36], [-4.637, 0.898, 10.363], [-3.108, -1.76, 10.372], [-4.64, -4.437, 10.346], [-3.097, 3.564, 10.4], [-9.253, -1.961, 12.557], [-4.662, -4.519, 12.487], [-1.599, 0.728, 12.506], [-3.194, 3.613, 12.611], [-4.584, 1.124, 12.568], [-6.226, -1.786, 12.565], [-7.45, -4.488, 12.584], [-3.092, -1.854, 12.615], [-4.838, -0.599, 14.622], [-8.678, -5.739, 14.634], [-7.424, 0.422, 14.976], [-3.195, 3.739, 15.231], [-2.462, 0.24, 15.897], [-9.531, -1.681, 15.956], [-7.442, -4.107, 16.503], [-4.271, -2.455, 16.503], [-6.844, -1.458, 16.792], [-1.644, -1.868, 17.625], [-5.144, 0.68, 17.33], [-2.078, 2.571, 17.87], [-0.094, 0.216, 18.637], [-5.34, -5.393, 18.542], [-6.392, -2.596, 19.258], [-3.467, -0.516, 19.541], [-3.672, -3.267, 19.107], [-1.761, 1.606, 20.398], [-4.339, 2.608, 20.368], [-8.836, -3.499, 20.854], [-6.871, -5.794, 20.993], [-6.837, 0.821, 21.626]]}}], "notes_on_the_results": {"notes": ["the search could add or remove atoms at the chemical potentials given, as if from a reservoir, and the interface energy includes what that gained; had the two crystals been their only source, with pure elements left over, the same cells would give 1.80 J/m², or less if those elements reacted in turn"]}, "run_times": ["structure search with the learned potential PET-MAD (186 atoms): 778 s on 16 vCPUs (AMD EPYC).", "r²SCAN relaxation in our DFT code (186 atoms): 187 s on 16 vCPUs (AMD EPYC).", "r²SCAN single point in our DFT code (186 atoms): 893 s on 16 vCPUs (AMD EPYC)."]}